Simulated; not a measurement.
{"formula": "Sr2Ge2Se5", "space_group": "P2_1/c", "property": "point defect", "of": {"defect": "O on Se's site", "site": ["Se", "4e", 0.0996, 0.0887, 0.9406]}, "method": {"name": "r²SCAN+rVV10 supercell at one k-point, searched from several starting structures in PBEsol, corrected for its size, and set against HSE06's band edges", "program": "VASP 6.6.1, with our DFT code for the band edges and the permittivity, and pydefect 0.10.1 for the correction"}, "notes": ["An electron that might trap itself beside it wasn't sought. Only the nearest neighbours are listed, so longer bonds may be left out.", "The remaining notes are on the crystal's structure and ground state.", "The gap in r²SCAN+rVV10 is typically 20 to 30% too narrow, by our tests."], "caution": "Some of these results are doubtful; see the notes after them.", "structure": {"cell": {"a": 8.451, "b": 12.29, "c": 12.094, "beta": 130.58}, "sites": [["Sr", "4e", 0.0142, 0.1625, 0.4685], ["Sr", "4e", 0.4597, 0.6971, 0.5211], ["Ge", "4e", 0.1589, 0.0507, 0.1638], ["Ge", "4e", 0.4861, 0.0195, 0.6879], ["Se", "4e", 0.0656, 0.2056, 0.2214], ["Se", "4e", 0.0996, 0.0887, 0.9406], ["Se", "4e", 0.253, 0.5575, 0.9575], ["Se", "4e", 0.3224, 0.5079, 0.286], ["Se", "4e", 0.4776, 0.7125, 0.7928]], "relaxed_in": "r²SCAN+rVV10", "starting_structure": "a calculated one from the Materials Project"}, "values": {"stable_charges": null, "transition_levels": null, "formation_energy_with_fermi_level_at_valence_band_top_eV": null, "formation_energy_with_fermi_level_in_mid_gap_eV": null}, "ground_state": {"method": "r²SCAN+rVV10", "program": "our DFT code", "energy_above_hull_meV_per_atom": 0, "magnetic_order": "none"}, "notes_on_the_results": {"notes": ["Charges from +2 to −2 were calculated, in a supercell of 72 atoms whose images lie 12.1 Å apart. There, at one mean-value k-point, away from Γ, VASP relaxed 18 defect structures with PBEsol, and then, with r²SCAN+rVV10, the best at each charge that the defect held. A relaxation stops, often at its first step in the second functional, once it is predicted to gain under 4 meV more in the first or 8 meV in the second, and that gain is counted. One that runs out of steps may have up to 50 meV left. The size correction (after Kumagai and Oba) uses a static permittivity of 11.5 to 15.6 by axis. Of three sites it is on the one that is lowest at a charge of 0, by 0.21 and 0.34 eV in PBEsol. Its other charges were started only there, and on another site its levels may differ. Of the five sites that Se has, only three were calculated.", "The band edges are HSE06's, by our DFT code, 2.1 eV apart. Aligned by the mean electrostatic potential, HSE06's valence-band top lies 0.30 eV below r²SCAN+rVV10's, and its conduction-band bottom 0.21 eV above r²SCAN+rVV10's, whose gap is 1.64 eV with the supercell's settings. Unless it is said below, a deep level stays put while those edges move, so its depth changes by that edge's shift.", "The defect's levels aren't settled, since the search for a trapped hole found only one that has at most a quarter of its orbital on any one atom, and whose depth this method can't give.", "What follows is what came out all the same, and none of it is settled. As the Fermi level rises through the gap, the defect's charge goes from 0 to −2. (0/−2) lies 1.96 eV above the valence-band top and 0.18 eV below the conduction-band bottom. It takes more than one electron at once (negative U), and there the charge −1 lies 0.53 eV higher.", "At a charge of 0, it has 2 Ge at 1.86 to 1.89 Å, where Se had 2 Ge at 2.39 to 2.45 Å, and lies 0.8 Å off the site. At a charge of −2, it has 1 Ge at 1.77 Å, where Se had 2 Ge at 2.39 to 2.45 Å (of which 1 Ge is now 2.87 Å away), and lies 1.0 Å off the site, and one Sr atom has moved 1.0 Å towards the defect's site.", "Formation energy, not settled: 0.71 eV with the Fermi level in mid-gap (0.71 eV at the valence-band top and 0.34 eV at the conduction-band bottom), under the conditions of growth that favour the defect most, with chemical potentials, counted from the elements at 0 K, of −2.94 eV for O and −0.57 eV for Se, in equilibrium with elemental Ge, solid SrSe from the Materials Project and solid SrGeOSe₂ from OQMD.", "That near the conduction-band bottom, and at so high a charge, (0/−2) may not lie in the gap at all, given the error of the correction for the cell's size.", "These further numbers aren't settled. At a charge of +1 the search for a trapped hole found one that is bound by 0.10 eV, but only 19% of it lies on its leading atom. The distortion that traps the hole costs 0.27 eV, so that its light would peak at 1.78 eV."], "on_the_method": {"known_error": "This sort of defect wasn't checked systematically, but donors' levels deeper than 0.1 eV were 0.4 eV from measured ones on average, and anion vacancies' 0.6 eV; formation energies were 0.5 eV off for Schottky and Frenkel pairs, nearly all in halides, and a like calculation of neutral oxygen vacancies was 0.8 eV off."}}, "run_times": {"this_property": ["Our DFT code, r²SCAN single point (36 atoms, 12 k-points): 48 s on 4 vCPUs (AMD EPYC).", "Our DFT code, r²SCAN single point (36 atoms, 54 k-points): 38 s on 16 vCPUs (AMD EPYC).", "Our DFT code, r²SCAN single point with band energies, 3 runs (36 atoms, 12 k-points): from 33 s (bands at 29 k-points) to 57 s (bands at 54 k-points) on 16 vCPUs (AMD EPYC), summing to 2.0 min.", "Our DFT code, HSE06 single point with band energies (36 atoms, 8 k-points, bands at 2 k-points): 6.0 min on 32 vCPUs (AMD EPYC).", "Our DFT code, r²SCAN single point with band energies (36 atoms, 24 k-points, bands at 4 k-points): 19 s on 16 vCPUs (AMD EPYC).", "Our DFT code, r²SCAN DFPT Γ-point phonons, permittivity and Born charges with their ground state (36 atoms, 24 k-points, further k-points of its own for the field's response): 7.3 min on 16 vCPUs (AMD EPYC).", "pydefect, finite-size charge corrections, 20 runs: 2 to 4 s each on 4 vCPUs (AMD EPYC), summing to 51 s.", "Its runs, timed or not, include those on the perfect crystal, and any on an element, but not those behind its hull of competing phases."]}}